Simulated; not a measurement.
{"formula": "GaCmI", "space_group": "P-3m1", "property": "band gap", "method": {"name": "HSE06, without phonons or spin–orbit coupling", "program": "dft", "known_error": "In our tests HSE06 gave no result for about one crystal in 500."}, "notes": ["The remaining notes are on the crystal's structure and ground state.", "Nearly all the compounds of Cm from which the hull is built are copies of like elements' compounds, so a missing competing phase is likelier than usual.", "Without a U, r²SCAN+rVV10 can turn an insulating oxide or halide with moments into a metal."], "caution": "The crystal's structure or ground state is in some doubt; see the notes after the results.", "values": {"band_gap_eV": null}, "structure": {"cell": {"a": 4.208, "c": 11.616}, "sites": [["Ga", "2d", "1/3", "2/3", 0.0286], ["Cm", "2c", 0, 0, 0.1766], ["I", "2d", "1/3", "2/3", 0.6465]], "relaxed_in": "r²SCAN+rVV10", "starting_structure": "a calculated one, made by putting other elements into a structure from the Materials Project or the Crystallography Open Database, with its cell estimated from like compounds, by learned potentials and a fit to DFT's volumes"}, "ground_state": {"method": "r²SCAN+rVV10", "program": "dft", "energy_above_hull_meV_per_atom": 0, "band_gap_eV": 0.0, "band_gap_with_spin_orbit_eV": 0.0, "magnetic_order": "antiferromagnetic"}, "notes_on_the_results": {"notes": ["HSE06 gave no result. The run of HSE06 didn't finish.", "The remaining notes are on the crystal's structure and ground state.", "In its magnetic order, a distortion strains the crystal by up to 0.3%, which is averaged out in the structure that is given.", "r²SCAN+rVV10 can choose the wrong magnetic order in a metal."]}, "run_times": {"this_property": ["HSE06 single point with band energies (12 atoms, 48 k-points, bands at 5 k-points, spin-polarised): 4.1 h on 16 vCPUs (Intel Xeon).", "HSE06 single point with band energies (12 atoms, 48 k-points, bands at 5 k-points, spin-polarised): 1.9 h on 32 vCPUs (AMD EPYC).", "PBEsol+U single point, 2 runs (12 atoms, 10 k-points, spin-polarised): 9 s each on 4 vCPUs (AMD EPYC).", "PBEsol+U search for the lowest filling of the orbitals (12 atoms, 10 k-points, spin-polarised, light settings): 6 s on 4 vCPUs (AMD EPYC).", "HSE06 single point with band energies, unfinished (12 atoms, 48 k-points, bands at 16 k-points, spin-polarised): 5.0 h on 16 vCPUs (Intel Xeon).", "Together these used 206 vCPU-hours."]}}